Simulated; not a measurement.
{"formula": "Hf6ZnIn5", "space_group": "Cmmm", "property": "optical response and colour of a metal", "method": {"name": "r²SCAN", "program": "dft", "known_error": "In our tests on 21 metals, its reflectance near 633 nm missed the measured one by 4 percentage points in the median, but by 19 to 28 in copper, TiN and AuAl₂, and in an earlier test by 38 in VN."}, "notes": ["The spectrum is that of independent particles, without local fields or spin–orbit coupling. The free electrons' damping isn't calculated, but taken as 0.1 eV. The transitions between bands are smeared by 0.1 eV, and their lifetimes, which would smooth peaks and dips, are left out.", "A reflectance is a flat surface's at normal incidence, and the colour is that of its mirror reflection in daylight. They and ε are means over polarisations. The film is free-standing and has that mean ε, and the sunlight is AM1.5G. The sphere is far smaller than the wavelength, and a value for a range is a mean over photon energy.", "The lowest plasmon is taken as the first energy at which ε₁ rises through zero with an ε₂ under 2, or under 5 if that zero is sharp. The strongest peak of energy loss can lie far higher. Over 8 eV ε₁ often grazes zero, so the plasmon can be many eV wide, and another zero could have counted. Its energy hasn't been tested against measurement."], "structure": {"cell": {"a": 4.348, "b": 13.064, "c": 8.776}, "sites": [["Hf", "4k", 0, 0, 0.2425], ["Hf", "8n", 0, 0.3347, 0.2437], ["Zn", "2b", 0.5, 0, 0], ["In", "2c", 0.5, 0, 0.5], ["In", "4i", 0, 0.1623, 0], ["In", "4j", 0, 0.1667, 0.5]], "relaxed_in": "r²SCAN", "starting_structure": "a guess, made by putting other elements into a known structure and scaling its cell"}, "values": {"unscreened_plasma_energy_of_free_electrons_eV": 4.88, "least_unscreened_plasma_energy_over_polarisations_eV": 3.69, "polarisation_of_plasmon_and_onset": "along a", "lowest_plasmon_eV": 14.18, "interband_onset_eV": null, "reflectance_percent": {"450 nm": 44, "550 nm": 46, "633 nm": 47, "650 nm": 47}, "permittivity_at_633_nm": {"ε1": 3.7, "ε2": 16}, "interband_ε2": {"0.5 eV": 39, "0.75 eV": 29, "1 eV": 18, "1.25 eV": 15, "1.5 eV": 17, "2 eV": 16, "3 eV": 15, "5 eV": 11}, "colour_CIELAB": {"L*": 74, "a*": 1, "b*": 2, "C*": 2}, "sunlight_absorbed_by_an_opaque_piece_percent": 46, "daylight_through_a_10_nm_film_percent": 29, "width_of_hyperbolic_range_eV": 0.0, "absorption_of_a_small_sphere_in_water_um2_per_um3": {"400 to 700 nm": 14, "700 to 1350 nm": 7.3}, "mean_interband_ε2_from_800_to_2500_nm": 22}, "ground_state": {"method": "r²SCAN", "program": "dft", "energy_above_hull_meV_per_atom": 23, "magnetic_order": "none"}, "notes_on_the_results": {"notes": ["The free electrons' plasma energy is 4.88 eV (5.4 along a, 5.4 along b and 3.7 along c). The plasmon is given for light polarised along a, where the crystal conducts best. That polarisation's ε₁ first rises through zero at 1.58 eV, but with an ε₂ of 15 that is too damped to count as a plasmon. The lowest zero that is sharp, or has little loss, is the plasmon at 14.18 eV.", "For light polarised along a, the ε₂ of the transitions between bands is already over 1 at 0.3 eV, the lowest energy that is looked at, so no onset is given. A clear window, in which it stays under 1 just above the plasmon, is looked for only where the plasmon lies under 5 eV.", "At 633 nm, depending on the polarisation, it reflects 46% along a, 46% along b and 48% along c, a contrast of 2 points.", "The absorption of a small sphere of it in water has no strong, clear peak between 0.5 and 5 eV, but rises to 44 μm² per μm³ by 5 eV. The sphere's plasmon needs ε₁ near −3.5 and a small ε₂.", "From 3.80 eV to 5.40 eV, ε₁ is negative for one polarisation and positive for another, and that is the widest of several such stretches. But to count as hyperbolic it has to be larger in size than ε₂ in both, and no such range is 0.05 eV wide. Within that stretch it comes nearest at 5.00 eV, where ε is −3.3 + 12i along a, −3.3 + 12i along b and 1.8 + 9.1i along c."]}, "run_times": {"this_property": ["r²SCAN single point with independent-particle optics (12 atoms, 240 k-points, 60-point k-mesh for the optics, 221 bands, k·p interpolation between the k-points): 3.2 min on 4 vCPUs (Intel Xeon)."]}}